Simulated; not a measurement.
{"formula": "HgSbAs", "space_group": "R3m", "property": "relaxed structure and formation energy", "method": {"name": "r²SCAN+rVV10", "program": "our DFT code", "known_error": "On compounds with a large volume per atom in our tests, it missed measured formation enthalpies by 0.06 eV per atom and volumes by 1.7% on average. Its competing phases and elements may have used one too. Put on one zero, their energies agreed within 0.13 meV per atom in nine of ten, but about one magnetic run in fifty ended in another state."}, "notes": ["The values with spin–orbit coupling rest on a further run, with no atom moved. All the others leave it out. In our tests on six compounds, our DFT code and VASP differed by 0.01 eV per atom on average in the coupling's effect on the formation energy.", "The hull is built from a list of measured and predicted phases of these elements, in the same method. Most of those were relaxed by a learned potential and then loosely by DFT, which in a few left the potential's cell as it was.", "The states at the Fermi level are averaged over about 0.1 eV.", "Our list of phases has no other structure of this formula, so none was compared."], "structure": {"cell": {"a": 3.864, "c": 19.985}, "sites": [["Hg", "3a", 0, 0, 0], ["Sb", "3a", 0, 0, 0.4699], ["As", "3a", 0, 0, 0.2113]], "relaxed_in": "r²SCAN+rVV10", "before_relaxation": {"source": "a calculated one from the Alexandria database", "space_group": "R3m", "cell": {"a": 3.87, "c": 22.946}, "sites": [["Hg", "3a", 0, 0, 0], ["Sb", "3a", 0, 0, 0.4702], ["As", "3a", 0, 0, 0.2032]]}}, "values": {"formation_energy_eV_per_atom": 0.067, "energy_above_hull_meV_per_atom": 75, "cohesive_energy_eV_per_atom": 2.13, "band_gap_eV": 0.0, "states_at_fermi_level_per_eV_per_atom": 0.18, "unenhanced_sommerfeld_coefficient_mJ_per_K2_per_mol_of_atoms": 0.42, "density_g_per_cm3": 7.66, "volume_Å3_per_atom": 28.72, "magnetic_order": "none", "formation_energy_with_spin_orbit_eV_per_atom": 0.09, "band_gap_with_spin_orbit_eV": 0.0, "states_at_fermi_level_with_spin_orbit_per_eV_per_atom": 0.18, "dimensions_of_bonding": 3, "is_polar": true, "nearest_neighbours_Å": {"Sb–As": 2.68, "Hg–As": 3.31}, "neighbours": {"Hg": "3 As at 3.31 Å and 3 Sb at 3.53 Å", "Sb": "3 As at 2.68 Å and 3 Hg at 3.53 Å", "As": "3 Sb at 2.68 Å and 3 Hg at 3.31 Å [AsSb₃ trigonal pyramid]"}, "shortest_distances_of_other_pairs_Å": {"Hg–Hg": 3.86, "Sb–Sb": 3.86}, "lowest_mixture_of_other_formulas": [{"formula": "SbAs", "space_group": "R3m", "share_of_atoms": 0.667, "formation_energy_eV_per_atom": -0.011, "structure_is_from": "the Materials Project"}, {"formula": "Hg", "share_of_atoms": 0.333}], "energy_above_that_mixture_meV_per_atom": 75}, "notes_on_the_results": {"notes": ["DFT reaches this structure both by itself and after a learned potential has taken the relaxation's first steps. No distortion of lower symmetry was looked for, except any that an order of spins or orbitals brings, so the crystal may be unstable against one.", "Through its 3 As, Hg shares edges with 3 Sb, and corners with 6 Hg (Hg–As–Hg 72°) and 3 Sb. Through its 3 As, Sb shares edges with 3 Hg, and corners with 3 Hg and 6 Sb (Sb–As–Sb 92°).", "The crystal's strongest bonds, judged by their lengths, formed layers before its relaxation, and now form a three-dimensional network. A bond that joins them, Hg–Sb, has shortened from 3.85 to 3.53 Å.", "The formation energy is relative to solid Hg, rhombohedral Sb and grey As.", "No lower state came from starting with parallel spins.", "Its electrons could fill whole bands, but these overlap the next by at least 1.03 eV."]}, "run_times": {"relaxation_and_ground_state": ["The learned potential PET-MAD, first guess at the structure, which DFT may not use (3 atoms): 9 s on 4 vCPUs (Intel Xeon).", "Our DFT code, r²SCAN+rVV10 single point, 5 runs (3 atoms): from 5 s (400 k-points, light settings) to 8 s (400 k-points, spin-polarised, light settings) on 4 vCPUs (AMD EPYC), summing to 33 s.", "Our DFT code, r²SCAN+rVV10 relaxation, 3 runs (3 atoms): from 8 s (196 k-points, 6 steps) to 14 s (500 k-points, 7 steps) on 4 vCPUs (AMD EPYC), summing to 32 s.", "Our DFT code, r²SCAN+rVV10 relaxation (3 atoms, 2,916 k-points, 7 steps): 23 s on 16 vCPUs (AMD EPYC).", "Our DFT code, r²SCAN+rVV10 single point with band energies (3 atoms, 500 k-points, bands at 300 k-points): 11 s on 4 vCPUs (AMD EPYC).", "Our DFT code, r²SCAN+rVV10 single point with density of states (3 atoms, 1,728 k-points): 12 s on 4 vCPUs (AMD EPYC).", "Our DFT code, r²SCAN+rVV10+SOC single point with density of states (3 atoms, 1,728 k-points): 14 s on 16 vCPUs (AMD EPYC).", "Together these used 16 vCPU-minutes."]}}